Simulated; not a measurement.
{"formula": "CaGe3S4", "space_group": "Cmcm", "property": "electric field gradients and quadrupole couplings", "method": {"name": "r²SCAN", "program": "dft", "known_error": "In our tests on 74 crystals, 83 quadrupole couplings of various elements lay typically 10% from the measured ones, and within 25% four times in five, though small ones can be far off."}, "notes": ["The gradients are for atoms at rest. Vzz is the tensor's principal value of largest size. A coupling is the size of eQVzz/h, for the isotope's tabulated quadrupole moment Q (Stone, IAEA, INDC(NDS)-0833, 2021). A site's number counts its element's sites in the structure's order."], "caution": "Some of these results are doubtful; see the notes after them.", "values": {"sites": {"Ca": {"Vzz_1e21_V_per_m2": -0.6, "asymmetry": 0.27, "isotope": "43Ca", "quadrupole_coupling_size_MHz": 0.596, "highest_NQR_line_MHz": 0.127}, "Ge1": {"Vzz_1e21_V_per_m2": 10.4, "asymmetry": 0.42, "isotope": "73Ge", "quadrupole_coupling_size_MHz": 49.2, "highest_NQR_line_MHz": 8.09}, "Ge2": {"Vzz_1e21_V_per_m2": -6.88, "asymmetry": 0.98, "isotope": "73Ge", "quadrupole_coupling_size_MHz": 32.6, "highest_NQR_line_MHz": 4.99}, "S1": {"Vzz_1e21_V_per_m2": -5.57, "asymmetry": 0.12, "Vzz_axis": "at 83° to its shortest bond (to Ge)", "isotope": "33S", "quadrupole_coupling_size_MHz": 9.34, "highest_NQR_line_MHz": 4.68}, "S2": {"Vzz_1e21_V_per_m2": -8.39, "asymmetry": 0.24, "Vzz_axis": "at 89° to its shortest bond (to Ge)", "isotope": "33S", "quadrupole_coupling_size_MHz": 14.1, "highest_NQR_line_MHz": 7.1}}}, "structure": {"cell": {"a": 7.726, "b": 8.244, "c": 11.128}, "sites": [["Ca", "4c", 0, 0.2416, 0.25], ["Ge", "4c", 0, 0.7813, 0.25], ["Ge", "8e", 0.2794, 0, 0], ["S", "8f", 0, 0.2879, 0.5033], ["S", "8g", 0.2364, 0.9798, 0.25]], "relaxed_in": "r²SCAN", "starting_structure": "a calculated one from the Open Quantum Materials Database"}, "ground_state": {"method": "r²SCAN", "program": "dft", "energy_above_hull_meV_per_atom": 122, "magnetic_order": "none"}, "notes_on_the_results": {"notes": ["By Löwdin's projections, S1's p orbital along the axis of Vzz holds 1.64 electrons, and the two across it 1.46 each on average; S2's p orbital along the axis of Vzz holds 1.72 electrons, and the two across it 1.46 each on average. These counts move charge from anions to cations, so they compare only between sites with like neighbours, and to about 0.03 electron. In our tests such counts followed large changes of a gradient, but not always those of about 10%.", "Where the asymmetry is near 1, Vzz's sign and axis say little.", "The remaining notes are on the crystal's structure and ground state.", "At its size, the gap in r²SCAN is typically 20 to 40% too narrow, by our tests, and can be under half the real one."]}, "run_times": {"this_property": ["r²SCAN single point with electric field gradients (16 atoms, 144 k-points): 21 s on 4 vCPUs (AMD EPYC).", "r²SCAN single point (16 atoms, 144 k-points): 26 s on 4 vCPUs (AMD EPYC).", "Together these used 3.1 vCPU-minutes."]}}